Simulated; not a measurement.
{"formula": "BaRuF6", "space_group": "R-3m", "property": "band gap", "method": {"name": "HSE06, without phonons or spin–orbit coupling", "program": "dft", "known_error": "In our one test on a magnet of a 4d or 5d metal HSE06's gap was about 2 eV wider than the measured one, and in 44 magnetic insulators of 3d metals it missed by 0.7 eV on average."}, "notes": ["Whether the gap is direct is judged in the zone of the magnetic cell, which is twice as large as the crystal's primitive cell and folds its bands.", "The remaining notes are on the crystal's structure and ground state.", "r²SCAN can choose the wrong magnetic order, or give one to a crystal that really has none."], "caution": "The crystal's structure or ground state is in some doubt; see the notes after the results.", "structure": {"cell": {"a": 7.496, "c": 7.205}, "sites": [["Ba", "3a", 0, 0, 0], ["Ru", "3b", 0, 0, 0.5], ["F", "18h", 0.1183, 0.8817, 0.6607]], "relaxed_in": "r²SCAN", "starting_structure": "a calculated one, made by putting other elements into a structure from the Materials Project or the Crystallography Open Database and relaxing it with the learned potential PET-OMat"}, "values": {"band_gap_eV": 2.49, "gap_type": "indirect", "least_direct_gap_eV": 2.55}, "ground_state": {"method": "r²SCAN", "program": "dft", "energy_above_hull_meV_per_atom": 0, "band_gap_eV": 0.68, "magnetic_order": "antiferromagnetic"}, "notes_on_the_results": {"notes": ["The remaining notes are on the crystal's structure and ground state.", "In its magnetic order, a distortion strains the crystal by up to 1.6% and shifts atoms by up to 0.01 Å, which is averaged out in the structure that is given.", "The ground state leaves out spin–orbit coupling, which is strong on Ru, and can change or remove the moments, and with them the order and any gap."]}, "run_times": {"this_property": ["HSE06 single point with band energies (16 atoms, 45 k-points, bands at 8 k-points, spin-polarised): 66 s on 16 vCPUs (AMD EPYC)."]}}